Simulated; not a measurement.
{"formula": "BN", "space_group": "P6_3/mmc", "property": "doping limits", "method": {"name": "r²SCAN+rVV10 supercells of the charged native defects, at one k-point, corrected for their size, and set against HSE06's band edges", "program": "VASP 6.6.1, with our DFT code for the band edges and the permittivity, and pydefect 0.10.1 for the correction", "known_error": "Where two crystals' limits differed by 0.75 eV or more, the one with the lower value had reached the higher measured carrier density in 26 of 26 p-type pairs, mostly against three oxides, and 36 of 47 n-type ones, and in wide gaps the limits can be too hopeful by 0.7 eV or more."}, "notes": ["The limits are from vacancies of B and N; interstitial B and N; the antisites N on B and B on N. Net charges are in brackets, with any spin. With its electrons paired, each is taken at its usual charges, or, if it has none, at growing charges of both signs, up to one that is too great for it, and beyond 4 only as far as its ions' full charges lead. Unpaired electrons are tried where one of those states has a level for them. A listed state needn't be the defect's stable one anywhere in the gap, and at a high charge may include carriers that the host traps beside it. The supercell has 80 atoms, and its images lie 9.6 Å apart. There, at one mean-value k-point, away from Γ, VASP relaxed 27 defect structures with PBEsol, and then, with r²SCAN+rVV10, each defect's best at each charge that it held. A relaxation stops, often at its first step in the second functional, once it is predicted to gain under 4 meV more in the first or 8 meV in the second, and that gain is counted. One that runs out of steps may have up to 50 meV left. The size correction (after Kumagai and Oba) uses a static permittivity of 2.6 to 6.0 by axis.", "A limit is the Fermi level at which the first of these native defects costs nothing, and says nothing of whether a dopant dissolves or is shallow.", "The remaining notes are on the crystal's structure and ground state.", "The gap in r²SCAN+rVV10 is typically 20 to 30% too narrow, by our tests."], "caution": "Some of these results are doubtful; see the notes after them.", "structure": {"cell": {"a": 2.499, "c": 7.006}, "sites": [["B", "2c", "1/3", "2/3", 0.25], ["N", "2b", 0, 0, 0.25]], "relaxed_in": "r²SCAN+rVV10", "starting_structure": "a calculated one from the Materials Project"}, "values": {"host_band_gap_eV": 4.76, "p_type_limit_above_valence_band_eV": -2.47, "n_type_limit_below_conduction_band_eV": null, "growth_for_these_limits": "the best for each doping"}, "ground_state": {"method": "r²SCAN+rVV10", "program": "our DFT code", "energy_above_hull_meV_per_atom": 14, "magnetic_order": "none"}, "notes_on_the_results": {"notes": ["The perfect crystal gains by a distortion that a defect or a carrier set off in another calculation, so it is probably unstable at 0 K, and these numbers are for the undistorted form.", "Aligned by the mean electrostatic potential, HSE06's valence-band top lies 0.51 eV below r²SCAN+rVV10's, and its conduction-band bottom 0.26 eV above r²SCAN+rVV10's, whose gap is 3.99 eV with the supercell's settings. The chemical potentials are bounded by the crystal's competing phases, calculated in our DFT code with r²SCAN+rVV10 at 0 K, and by N₂ at 1000 K and 1 bar, with free energies from CODATA and the NIST-JANAF tables. Any lower form of its own formula is ignored.", "p-type limit: −2.47 eV, counted from the valence-band top into the gap, and so inside the band. Only with the Fermi level there would interstitial B (3+) and N on B (2+) cost nothing. This is in the growth that favours p-type doping most, with chemical potentials, counted from the elements at 0 K, of −1.67 eV for B and −1.12 eV for N.", "In that growth, with the Fermi level at the valence-band top, the formation energies, in the order in which the donors would pin it, are 7.41 eV for interstitial B (3+), 4.94 eV for N on B (2+), 6.15 eV for interstitial B (2+, spin 1/2), 4.21 eV for the N vacancy (+) and 4.74 eV for N on B (+, spin 1/2). Where a defect costs more at a greater charge, by these energies it never takes that charge with the Fermi level in the gap. For interstitial N (+) there is only a rough estimate from PBEsol, by which it would pin the Fermi level later. Interstitial B (3+) has 3 N at 1.69 Å and 4 B at 2.00 Å.", "n-type limit: not settled, since the whole cell rearranged around the N vacancy (3−) and interstitial N (2−), which might pin first. The structures that did settle put it at −1.49 eV or more, counted from the conduction-band bottom into the gap. Only with the Fermi level at that value would interstitial N (3−) and B on N (2−) cost nothing. This is with chemical potentials, counted from the elements at 0 K, of −0.29 eV for B and −2.51 eV for N.", "In that growth, with the Fermi level at the conduction-band bottom, the formation energies, in the order in which the acceptors would pin it, are 4.47 eV for interstitial N (3−), 2.98 eV for B on N (2−), 6.20 eV for the B vacancy (3−), 5.67 eV for the B vacancy (2−, spin 1/2), 3.06 eV for B on N (−, spin 1/2) and 4.86 eV for the N vacancy (−). Where a defect costs more at a greater charge, by these energies it never takes that charge with the Fermi level in the gap. For interstitial N (−) there is only a rough estimate from PBEsol, by which it would pin the Fermi level later. Interstitial N (3−) has 4 B at 1.52 to 1.73 Å, and one B atom has moved 0.7 Å towards it.", "HSE06 often falls short in a gap this wide. DD-RSH-CAM, a hybrid whose exact exchange follows the crystal's screening in r²SCAN, puts the band edges 6.1 eV apart, by our DFT code and without spin–orbit coupling. With its edges in place of HSE06's, the same defects would give a p-type limit of −1.78 eV. In our tests on four oxides and nitrides, published n-type limits lay within about 0.2 eV of DD-RSH-CAM's, and three p-type ones between the two hybrids'.", "The N vacancy (3+), the N vacancy (2+) and interstitial N (3+) are left out, since each doesn't hold that charge here, and takes electrons from the valence band or from distant atoms. Whether a defect holds a charge was tested only in PBEsol or r²SCAN, so a state that is left out might be held with the Fermi level between r²SCAN's band edge and HSE06's. The p-type limit lies beyond r²SCAN's own band edge, so such a state could pin the Fermi level sooner. Far inside a band, a charge state that wasn't calculated can form first. So may one that the defect doesn't hold at the band's edge. Such a limit can therefore be too hopeful, by up to about 1 eV.", "The remaining notes are on the crystal's structure and ground state.", "The crystal lies 14 meV per atom above another structure of this formula, a measured one (COD 9008997) in space group P6_3/mmc too but with its atoms arranged differently."]}, "run_times": {"this_property": ["Our DFT code, r²SCAN single point, 2 runs (4 atoms): 4 s (324 k-points) and 4 s (1,350 k-points) on 4 vCPUs (AMD EPYC).", "Our DFT code, r²SCAN single point with band energies, 4 runs (4 atoms): from 4 s (324 k-points, bands at 154 k-points) to 4 s (576 k-points, bands at 4 k-points) on 4 vCPUs (AMD EPYC), summing to 16 s.", "Our DFT code, HSE06 single point with band energies (4 atoms, 192 k-points, bands at 3 k-points): 6 s on 16 vCPUs (AMD EPYC).", "Our DFT code, r²SCAN DFPT Γ-point phonons, permittivity and Born charges with their ground state (4 atoms, 324 k-points, 324-point k-mesh for the density and further k-points of its own for the field's response): 9 s on 4 vCPUs (AMD EPYC).", "pydefect, finite-size charge corrections, 38 runs: 1 to 3 s each on 4 vCPUs, summing to 75 s.", "Our DFT code, r²SCAN DFPT permittivity and Born charges with their ground state (4 atoms, 324 k-points, 324-point k-mesh for the density and further k-points of its own for the field's response): 5 s on 4 vCPUs (AMD EPYC).", "Our DFT code, RPA@r²SCAN dielectric matrix at one q-point with its ground state (4 atoms, 32 k-points, 340 empty bands, 150 eV screening cutoff): 2 s on 4 vCPUs (AMD EPYC).", "Our DFT code, DD-RSH-CAM single point (4 atoms, 192 k-points): 3 s on 16 vCPUs (AMD EPYC).", "Our DFT code, DD-RSH-CAM's screened stand-in single point with band energies (4 atoms, 192 k-points, bands at 3 k-points): 7 s on 16 vCPUs (AMD EPYC).", "Its runs, timed or not, include those on the perfect crystal, and any on an element, but not those behind its hull of competing phases."]}}